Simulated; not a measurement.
{"formula": "CaAu4Al4", "space_group": "P4_2/nmc", "property": "relaxed structure and formation energy", "method": {"name": "r²SCAN", "program": "our DFT code", "known_error": "On alloys and other crystals with few anions or none in our tests, it missed measured formation enthalpies by 0.05 eV per atom and volumes by 1.5% on average. Its competing phases and elements may have used any of our builds. Put on one zero, their energies agreed within 0.13 meV per atom in nine of ten, but about one magnetic run in fifty ended in another state."}, "notes": ["A learned potential took the relaxation's first steps, and DFT finished it. No distortion of lower symmetry was looked for, except any that an order of spins or orbitals brings, so the crystal may be unstable against one.", "The values with spin–orbit coupling rest on a further run, with no atom moved. All the others leave it out. In our tests on six compounds, our DFT code and VASP differed by 0.01 eV per atom on average in the coupling's effect on the formation energy.", "The hull is built from a list of measured and predicted phases of these elements, in the same method. Most of those were relaxed by a learned potential and then loosely by DFT, which in a few left the potential's cell as it was.", "In our tests the cohesive energies of 22 transition metals missed by 0.4 eV per atom on average, and a compound carries its elements' errors in proportion.", "The states at the Fermi level are averaged over about 0.1 eV.", "The formation energy is relative to fcc Ca, fcc Au and fcc Al.", "Our list of phases has no other structure of this formula, so none was compared."], "structure": {"origin_choice": 2, "cell": {"a": 6.324, "c": 8.654}, "sites": [["Ca", "2a", 0.75, 0.25, 0.75], ["Au", "8g", 0.25, 0.0297, 0.5559], ["Al", "8g", 0.25, 0.0167, 0.8539]], "relaxed_in": "r²SCAN", "before_relaxation": {"source": "a calculated one from the Alexandria database", "space_group": "P4_2/nmc", "origin_choice": 2, "cell": {"a": 6.387, "c": 8.708}, "sites": [["Ca", "2a", 0.75, 0.25, 0.75], ["Au", "8g", 0.25, 0.0294, 0.5565], ["Al", "8g", 0.25, 0.0172, 0.8544]]}}, "values": {"formation_energy_eV_per_atom": -0.531, "energy_above_hull_meV_per_atom": 73, "cohesive_energy_eV_per_atom": 3.88, "band_gap_eV": 0.0, "states_at_fermi_level_per_eV_per_atom": 0.32, "unenhanced_sommerfeld_coefficient_mJ_per_K2_per_mol_of_atoms": 0.76, "density_g_per_cm3": 8.98, "volume_Å3_per_atom": 19.23, "magnetic_order": "none", "formation_energy_with_spin_orbit_eV_per_atom": -0.557, "band_gap_with_spin_orbit_eV": 0.0, "states_at_fermi_level_with_spin_orbit_per_eV_per_atom": 0.32, "dimensions_of_bonding": 3, "is_polar": false, "nearest_neighbours_Å": {"Au–Al": 2.57, "Ca–Au": 3.18}, "neighbours": {"Ca": "12 Au (4 at 3.18 and 8 at 3.84 Å) and 12 Al (8 at 3.60 and 4 at 3.82 Å)", "Au": "5 Al (2 at 2.57, 1 at 2.58 and 2 at 2.68 Å), 1 Au at 2.79 Å and 3 Ca (1 at 3.18 and 2 at 3.84 Å) [3 more Au at 3.33 to 3.54 Å]", "Al": "5 Au (2 at 2.57, 1 at 2.58 and 2 at 2.68 Å), 3 Al (1 at 2.95 and 2 at 2.99 Å) and 2 Ca at 3.60 Å [1 more Al at 3.37 Å]"}, "lowest_mixture_of_other_formulas": [{"formula": "Ca2Au6Al3", "space_group": "R-3c", "share_of_atoms": 0.517, "formation_energy_eV_per_atom": -0.683, "structure_is_from": "OQMD"}, {"formula": "AuAl2", "space_group": "Fm-3m", "share_of_atoms": 0.372, "formation_energy_eV_per_atom": -0.483, "structure_is_from": "the Materials Project"}, {"formula": "Ca4Au9Al13", "space_group": "P-6m2", "share_of_atoms": 0.111, "formation_energy_eV_per_atom": -0.639, "structure_is_by_analogy": true}], "energy_above_that_mixture_meV_per_atom": 73}, "notes_on_the_results": {"notes": ["No lower state came from starting with parallel spins."]}, "run_times": {"relaxation_and_ground_state": ["The learned potential PET-MAD, first guess at the structure, which DFT may not use (18 atoms): 15 s on 4 vCPUs (Intel Xeon).", "Our DFT code, r²SCAN single point, 5 runs (18 atoms): from 8 s (96 k-points, light settings) to 20 s (96 k-points, spin-polarised, light settings) on 4 vCPUs, summing to 77 s.", "Our DFT code, r²SCAN relaxation (18 atoms, 108 k-points, 5 steps): 9 s on 16 vCPUs (AMD EPYC).", "Our DFT code, r²SCAN single point with band energies (18 atoms, 150 k-points, bands at 88 k-points): 13 s on 16 vCPUs (AMD EPYC).", "Our DFT code, r²SCAN single point with density of states (18 atoms, 64 k-points, 512-point k-mesh for the density of states): 11 s on 16 vCPUs (AMD EPYC).", "Our DFT code, r²SCAN+SOC single point with density of states (18 atoms, 64 k-points, 512-point k-mesh for the density of states): 27 s on 16 vCPUs (AMD EPYC).", "Together these used 22 vCPU-minutes."]}}